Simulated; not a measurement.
{"formula": "BaSrCu2Sn4", "space_group": "Amm2", "property": "plasma frequency and Fermi velocity", "method": {"name": "r²SCAN", "program": "The DFT code and BoltzTraP2 26.3.1", "known_error": "In our tests on 28 metals, its plasma frequencies missed the measured ones by 13% in the median and were mostly too high, most of all in the magnets Fe and FeSn, at 1.7 and 2.6 times the measured."}, "notes": ["BoltzTraP2 interpolated the bands from 2940 irreducible k-points. The sums over the Fermi surface are at 300 K, without spin–orbit coupling. The plasma frequency is Drude's, unscreened. All electrons are taken to have one mean free path λ, which isn't calculated. Correlations that make electrons heavier are left out."], "values": {"plasma_frequency_eV": 4.08, "rms_fermi_velocity_1e5_m_per_s": 6.71, "resistivity_times_mean_free_path_1e-16_ohm_m2": 21.3, "lowest_plasma_frequency_eV": 2.34, "highest_plasma_frequency_eV": 4.78, "resistivity_times_mean_free_path_along_best_axis_1e-16_ohm_m2": 16.3, "resistivity_times_mean_free_path_along_worst_axis_1e-16_ohm_m2": 50.9}, "structure": {"cell": {"a": 4.604, "b": 4.719, "c": 19.464}, "sites": [["Ba", "2a", 0, 0, 0], ["Sr", "2b", 0.5, 0, 0.217], ["Cu", "2a", 0, 0, 0.7866], ["Cu", "2b", 0.5, 0, 0.4316], ["Sn", "2a", 0, 0, 0.3575], ["Sn", "2a", 0, 0, 0.6543], ["Sn", "2b", 0.5, 0, 0.568], ["Sn", "2b", 0.5, 0, 0.8571]], "relaxed_in": "r²SCAN", "starting_structure": "a calculated one from the Open Quantum Materials Database"}, "ground_state": {"method": "r²SCAN", "program": "dft", "energy_above_hull_meV_per_atom": 15, "magnetic_order": "none"}, "notes_on_the_results": {"notes": ["The plasma frequency is 4.78 eV along a, 4.64 along b and 2.34 along c, with a root mean square of 4.08. On their own k-mesh, these sums have 0.37 states per eV and atom at the Fermi level.", "The resistivity times λ is 16.3 × 10⁻¹⁶ Ω m² along a, 16.8 along b and 50.9 along c, with a harmonic mean of 21.3."]}, "run_times": {"this_property": ["r²SCAN single point with band energies (8 atoms, 200 k-points, bands at 70 k-points): 40 s on 4 vCPUs (AMD EPYC).", "r²SCAN single point with band energies, 9 runs (8 atoms, 200 k-points): from 20 s (bands at 320 k-points) to 62 s (bands at 1,470 k-points) on 16 vCPUs (AMD EPYC), summing to 5.1 min.", "BoltzTraP2, band interpolation and Boltzmann transport, 5 runs (8 atoms, 5 bands): from 4 s (70 irreducible k-points) to 50 s (2,940 irreducible k-points) on 4 vCPUs (Intel Xeon), summing to 76 s.", "Together these used 90 vCPU-minutes."]}}